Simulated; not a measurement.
{"property": "capture of carriers at a defect's level", "host": "Hf₀.₅Zr₀.₅O₂ in hafnia's polar orthorhombic form, with Hf and Zr in alternate (001) planes", "formula": "HfZrO4", "space_group": "Pc", "defect": "La on a site of Hf next to La on a site of Hf", "symbol": "La_Hf–La_Hf", "level": "(+2/+1)", "method": "Every value is calculated by DFT, and not measured, in our plane-wave PAW DFT code. Each is under its method's name: the screened hybrid HSE06; DD-r²SCAN, which is r²SCAN with a share of 1/ε∞ = 0.205 of unscreened exact exchange; the middle-range hybrid HISS; or plain r²SCAN, whose gap is too narrow. The cell has 144 sites, on r²SCAN's lattice, with one mean-value k-point and smooth cutoffs centred on 510 eV (HSE06 and HISS) and 540 eV (DD-r²SCAN and r²SCAN). Each charge's start came from a search of many sites, shapes and spins in r²SCAN and HSE06, on an earlier build. HSE06 relaxed those starts. To find two states that a downhill path joins, one charge's structure is then given the other charge and relaxed. Each method relaxed both states at those spins, and followed each along the line through the minima, with closed shells kept unpolarised. Lower electronic states were searched for at both minima's structures, and not at the other points. The points take a looser SCF tolerance than the default, which moved a test's energy by under 0.2 meV. Where the carrier leaves its orbital on the defect, the difference of the two curves is extended as a straight line. Levels have Kumagai and Oba's correction (Phys. Rev. B 89, 195205), and count from that method's own band edges. The ions beyond the cell are added, as a second vibration that a point charge displaces, to the relaxation energies, Huang–Rhys factors, light, barriers and cross-sections. Cross-sections follow Alkauskas, Yan and Van de Walle (Phys. Rev. B 90, 075202), on each method's anharmonic curves. All take HSE06's electron–phonon coupling with the bands within 26 meV of the edge, uncorrected for the cell's charge, and a point charge's Sommerfeld factor at HSE06's harmonic mean mass. That analysis is by our own code. There is no spin–orbit coupling, dispersion term, vibrational entropy or narrowing of the gap by vibrations.", "lab_check": {"result": "This kind missed most of the marks that were set before it was compared with measurements. Only its levels passed. The figures are HSE06's, mostly for Si, Ge and GaN, and no gate oxide or silicon nitride was checked.", "levels": "Passed in HSE06 and DD-r²SCAN, and missed in the other two. 55 of 57 were found, and missed by 0.13 eV on average (10% of the gap), and by up to 0.67. DD-r²SCAN's missed by 0.13, HISS's by 0.18 and r²SCAN's by 0.28. Differences within a host missed by 0.14 eV, which is 90% of their mean size, though those over 0.2 eV had the right sign in 93% of pairs. The only three in oxides (Ga₂O₃ and ZnO) were all about 0.4 eV too shallow (34 to 71% of their depth). HSE06's gaps of GaN and AlN are 8% too narrow, and the other hybrids' 5 to 16% too wide. Oxides' gaps may be further off.", "relaxation_energies": "Missed. 20 were too large by 0.17 eV on average (53% of the measured mean), as an offset and not a factor, and the other hybrids' were larger still. In GaN about 0.07 eV of that comes from how the measured ones are defined. Changes within a host were good to 28%, and those over 0.1 eV had the right sign in 96% of pairs. Ten phonon energies were 37% too low, largely as they leave out the ions beyond the cell.", "light": "Missed. All 16 energies were too low, by 0.45 eV on average (17%; DD-r²SCAN's missed by 12% and HISS's by 11%) and by up to 1.3 in ZnO, though changes over 0.2 eV within a host all had the right sign. Ten widths in GaN were within 11% on average, but their order was unreliable.", "cross_sections": "Missed badly. 30 of 44 got a value. The 16 that release under three times their relaxation energy were off by a median factor of 10, and by up to 10⁵. The other 14 were off by a median factor of about 6,000, and by up to 10¹⁰ or more, nearly all too low, as were all 7 at attractive centres.", "barriers": "Missed. The cross-sections' own had a value for only 11, which missed by 0.02 eV on average, or as much as their size. Of the 16 classical barriers on the curves, 8 were under 0.1 eV, and the rest were 0.12 to 2.3 eV. So a high barrier or a small cross-section here doesn't show that the real capture is slow."}, "known_error": "A random sample, of 69 levels of 25 defects, was repeated in HSE06 in a cell about twice as large, at one k-point. In gaps over 2 eV the levels moved by 0.3% of the gap on average, the relaxation energies by 1.5% of their mean and the barriers by 5% of theirs. In narrower gaps those were 1.3%, 7% and 27%, the last mostly in a few cases. Cross-sections typically moved under twofold, but at worst by over 10⁵ (in Ge). By the later, fuller set of those repeats, about one in nine distances between the minima, and one in seven Huang–Rhys factors, moved by 10% or more. Searching 26 crossings in all coordinates changed their barriers by about 20% of their mean, and lowered 5 by over 0.1 eV. In a small cell, VASP's HSE06 repeated 172 sums of the two relaxation energies to 0.3% of their mean in the wider gaps, and to 0.5% in the narrower. In one more it ended in another electronic state, and was 55% higher. A barrier that rests on an extended curve is rough. Searching 61 defects again, with three times the random moves, found a lower state at 7 of their 183 stable charges (4%).", "definitions": "Q is the mass-weighted distance along the straight line from the higher charge's minimum (x = 0) to the lower's (x = 1). A charge's relaxation energy is its energy at the other's structure above its own minimum. Its phonon energy is from the cell's curvature along Q about that minimum, and its Huang–Rhys factor counts the phonons in its relaxation. A barrier on the curves is the least classical energy at which the two states meet, with the carrier at its band's edge. Tunnelling or a crossing off the line can make a real activation energy far lower, and a repulsive centre's field adds to it. Marcus's is (released − λ)²/4λ, for the mean relaxation energy λ, where the two are within twofold. A capture is inverted if it releases more than the final charge's relaxation energy. Light's energies are vertical ones, between the level and that band's edge. They're given where they lie in the gap and both charges keep the carrier on the defect, and don't show that it glows. A width is at half height, for a Gaussian. It takes one vibration along the line for all those in the cell, and so is narrower than they would give wherever soft and stiff ones both take part. A cross-section is for direct capture by many phonons alone, into one final structure, and is the coefficient over √(3kT/m), with the density-of-states mass. It leaves out capture through excited or hydrogen-like states, other vibrations, Auger capture and light, so a real one can be far larger. The carrier is taken to be in its band, though many oxides trap holes by themselves. A host's atom between the sites, with an empty site beside it, has sometimes just swung aside by about 1 Å, with its bonds whole. A small v is a vacancy.", "notes_with_values_in_HSE06_unless_they_name_another_method": ["In this host HSE06 traps a hole with no defect, about 0.35 eV from its band's edge. So a defect binds one only by as much as its level is deeper than that.", "Some of these results are doubtful; see the notes after them."], "band_gap_eV": {"HSE06": 5.62, "DD-r²SCAN": 6.33, "HISS": 6.49, "r²SCAN": 4.47}, "level_above_valence_band_eV": {"HSE06": 0.55, "DD-r²SCAN": 0.9, "HISS": 0.98, "r²SCAN": -0.07}, "distance_between_the_minima_u½Å": {"HSE06": 2.75, "DD-r²SCAN": 2.73, "HISS": 2.75, "r²SCAN": 2.51}, "longest_move_of_an_atom_Å": {"HSE06": 0.26, "DD-r²SCAN": 0.23, "HISS": 0.2, "r²SCAN": 0.24}, "part_of_each_relaxation_energy_from_ions_beyond_the_cell_eV": 0.29, "states": [{"charge": 2, "net_spin_μB": 2, "structure_in_HSE06": "One La lies 0.47 Å from a 7-fold site of Hf, with 9 O at 2.19 to 3.24 Å. One La lies on a 7-fold site of Hf, with 8 O at 2.32 to 2.79 Å. Those two atoms are 3.75 Å apart. Of the host's other atoms, these have drawn together: O–O from 2.54 to 1.45 Å.", "relaxation_is_a_rough_one_from_an_extended_curve_in": "HSE06 and r²SCAN", "relaxation_energy_eV": {"HSE06": 1.11, "DD-r²SCAN": 1.13, "HISS": 1.32, "r²SCAN": 0.77}, "phonon_energy_meV": {"HSE06": 33, "DD-r²SCAN": 34, "HISS": 36, "r²SCAN": 29}, "Huang_Rhys_factor": {"HSE06": 28.0, "DD-r²SCAN": 28.0, "HISS": 33.0, "r²SCAN": 20.0}}, {"charge": 1, "net_spin_μB": 1, "structure_in_HSE06": "One La lies 0.49 Å from a 7-fold site of Hf, with 9 O at 2.18 to 3.24 Å. One La lies on a 7-fold site of Hf, with 8 O at 2.31 to 2.94 Å. Those two atoms are 3.77 Å apart. Of the host's other atoms, these have drawn together: Hf–O from 3.55 to 2.89 Å and O–O from 2.54 to 1.45 Å.", "relaxation_energy_eV": {"HSE06": 1.49, "DD-r²SCAN": 1.47, "HISS": 1.51, "r²SCAN": 0.92}, "phonon_energy_meV": {"HSE06": 35, "DD-r²SCAN": 36, "HISS": 37, "r²SCAN": 33}, "Huang_Rhys_factor": {"HSE06": 38.0, "DD-r²SCAN": 37.0, "HISS": 37.0, "r²SCAN": 23.0}}], "electron_capture": {"reaction": "La_Hf–La_Hf(+2) + e⁻ → La_Hf–La_Hf(+1)", "centre": "attractive", "energy_released_eV": {"HSE06": 5.06, "DD-r²SCAN": 5.43, "HISS": 5.51, "r²SCAN": 4.54}, "barrier_rests_on_an_extended_curve_in": "HSE06, DD-r²SCAN, HISS and r²SCAN", "barrier_on_the_curves_eV": {"DD-r²SCAN": "over 2.5", "HISS": "over 2.5", "r²SCAN": "over 2.5"}, "Marcus's_barrier_eV": {"HSE06": "over 2.5", "DD-r²SCAN": "over 2.5", "HISS": "over 2.5", "r²SCAN": "over 2.5"}, "emitted_light_eV": {"HSE06": 3.57, "DD-r²SCAN": 3.97, "HISS": 4.0, "r²SCAN": 3.62}, "its_width_at_0_K_eV": {"HSE06": 0.65, "DD-r²SCAN": 0.63, "HISS": 0.63}, "no_cross_section": "No usable electron–phonon coupling was obtained."}, "hole_capture": {"reaction": "La_Hf–La_Hf(+1) + h⁺ → La_Hf–La_Hf(+2)", "centre": "repulsive", "energy_released_eV": {"HSE06": 0.55, "DD-r²SCAN": 0.9, "HISS": 0.98, "r²SCAN": -0.07}, "barrier_rests_on_an_extended_curve_in": "HSE06 and r²SCAN", "barrier_on_the_curves_eV": {"HSE06": 0.09, "DD-r²SCAN": 0.02, "HISS": 0.03}, "Marcus's_barrier_eV": {"HSE06": 0.11, "DD-r²SCAN": 0.03, "HISS": 0.03, "r²SCAN": 0.25}, "absorbed_light_that_frees_the_carrier_eV": {"HSE06": 2.05, "DD-r²SCAN": 2.36, "HISS": 2.49, "r²SCAN": 0.85}, "no_cross_section": "No usable electron–phonon coupling was obtained."}, "agreement_between_methods": {"the_level_lies": {"in the gap's lower half": "HSE06, DD-r²SCAN and HISS", "outside the gap": "r²SCAN"}, "the_lower_barrier_on_the_curves_is": {"the hole's": "HSE06, DD-r²SCAN, HISS and r²SCAN"}, "the_electron's_capture_is": {"inverted": "HSE06, DD-r²SCAN, HISS and r²SCAN"}, "the_hole's_capture_is": {"not inverted": "HSE06, DD-r²SCAN, HISS and r²SCAN"}, "range_of_λ_among_the_hybrids_as_percent_of_its_mean": 9}, "atoms_in_HSE06": {"orbital_that_takes_the_carrier": "By Löwdin's projections at x = 0.5 and one k-point, which can make like atoms differ, it has 46% on O11 (mostly p), 29% on O13 (mostly p) and 7% on O6 (mostly p), and 6% on the half of the atoms that is furthest from the defect.", "bonds_and_near_distances_that_change_most_Å_from_+2_to_+1": ["O11–O13 2.26 → 2.65", "O13–Zr3 2.297 → 2.122", "O6–La2 2.786 → 2.943", "Zr2–O11 2.113 → 2.010", "O11–La2 2.436 → 2.348", "O14–Zr1 2.201 → 2.280", "Zr1–O11 2.119 → 2.046"], "columns": "atom | place at x = 0, in Å from the defect's middle | move to x = 1, in Å | moments at x = 0 and 1, in μB | Bader charges likewise", "nearest_atoms": ["La1 | -1.46 -1.18 0.09 | -0.02 0.00 -0.01 | 0.05 0.05 | 2.19 2.18", "La2 | 1.46 1.18 -0.09 | 0.01 -0.01 0.03 | 0.01 0.00 | 2.22 2.20", "O1 | -2.63 -2.52 1.36 | -0.01 0.00 0.00 | 0.01 0.01 | -1.35 -1.35", "O2 | -1.92 0.82 -0.86 | -0.02 0.00 0.00 | 0.48 0.47 | -1.05 -1.06", "O3 | 0.09 2.48 1.25 | -0.01 -0.02 0.01 | 0.00 0.00 | -1.37 -1.37", "O4 | 3.36 0.19 -0.98 | 0.03 0.01 0.03 | 0.00 0.00 | -1.36 -1.36", "O5 | 0.71 -1.09 -0.85 | -0.01 0.02 0.01 | 0.00 0.00 | -0.74 -0.75", "O6 | -0.17 -0.09 1.77 | -0.17 -0.07 0.06 | 0.05 0.00 | -1.35 -1.36", "O7 | -2.78 -2.48 -1.40 | -0.01 -0.01 -0.01 | 0.00 0.00 | -1.38 -1.38", "O8 | 2.73 2.76 -1.41 | 0.00 0.00 0.00 | 0.00 0.00 | -1.38 -1.38", "O9 | -0.09 2.44 -1.47 | -0.01 0.00 0.01 | 0.00 0.00 | -1.37 -1.38", "O10 | 2.82 2.69 1.23 | 0.02 0.02 -0.01 | 0.00 0.00 | -1.37 -1.37", "O11 | 2.42 0.09 1.87 | -0.20 0.15 0.09 | 0.55 0.00 | -1.01 -1.34", "O12 | 0.23 -2.40 -1.25 | 0.00 0.02 0.00 | 0.00 0.00 | -0.76 -0.76", "Zr1 | 3.91 1.44 2.53 | -0.03 -0.12 -0.04 | -0.01 0.00 | 2.74 2.74", "Zr2 | 1.18 -1.49 2.53 | 0.02 0.10 0.00 | 0.00 0.00 | 2.73 2.73", "O13 | 4.62 -0.32 1.67 | 0.16 -0.03 0.00 | 0.34 0.00 | -1.17 -1.37", "O14 | 2.60 2.72 3.74 | 0.00 0.00 0.00 | 0.00 0.00 | -1.38 -1.38", "O15 | 5.97 -0.38 -0.79 | 0.03 0.01 -0.03 | 0.01 0.00 | -1.37 -1.37", "Zr3 | 6.50 -1.41 2.43 | -0.01 0.02 -0.02 | 0.01 0.00 | 2.75 2.75"]}, "curves_in_HSE06": {"columns": "x | Q in u½Å | the cell's energy in eV above its own minimum, of La_Hf–La_Hf(+2) | of La_Hf–La_Hf(+1). Brackets mark a point that the curve leaves out, as one charge's electrons are changing their state there or before it, and a dash one that wasn't obtained.", "points": ["-1.42 | -3.91 | 2.630 | –", "-1.08 | -2.98 | 1.427 | –", "-0.74 | -2.03 | 0.623 | –", "-0.39 | -1.07 | 0.161 | (1.350)", "0.00 | 0.00 | 0.000 | 1.206", "0.25 | 0.69 | 0.060 | 0.666", "0.50 | 1.38 | 0.226 | 0.291", "1.00 | 2.75 | (0.749) | 0.000", "1.35 | 3.72 | (0.887) | 0.134", "1.74 | 4.79 | – | 0.595", "2.14 | 5.89 | – | 1.399", "2.56 | 7.04 | – | 2.606"]}, "host_crystal": {"primitive_cell_Å": ["0.0000 5.0511 0.0000", "-0.0077 0.0000 5.0781", "5.2654 0.0000 -0.0080"], "supercell_matrix": [[-2, 1, -1], [1, -2, -1], [-1, -2, 1]], "nearest_image_Å": 12.5, "means_over_directions_in_r²SCAN": {"optical_permittivity": 4.88, "static_permittivity": 23.6, "mean_longitudinal_optical_phonon_meV": 83}, "masses_of_one_band_and_valley_in_HSE06": {"electron": {"density_of_states": 1.8, "harmonic_mean": 1.8}, "hole": {"density_of_states": 2.5, "harmonic_mean": 1.7}}}, "notes_on_the_results": {"notes_with_values_in_HSE06_unless_they_name_another_method": ["This La_Hf–La_Hf(+1) lies 0.11 eV above the lowest that was found at that charge, and so is metastable. The level between the two charges' lowest states is at 0.45 eV from the valence band's edge.", "In r²SCAN the level lies outside the gap, so one of the two charges would give up its carrier to a band.", "In r²SCAN the carrier changes its orbital on the defect between the minima. The curves keep to one orbital, so barriers beyond that change are less sure.", "With no defect, this host traps two holes in HSE06 as an O–O bond, and this level is little deeper than that, if at all. "]}, "run_times": ["HSE06 relaxation and search for lower electronic states in our DFT code, 3 runs (144 atoms): 34 to 68 s each on one H100.", "HSE06 in our DFT code: both charges' relaxations, the points of both curves, and the searches for lower electronic states (144 atoms): 257 s on one H100.", "HSE06 relaxation of the perfect supercell, and band edges in the primitive cell, in our DFT code (144 atoms): 24 s on one H200.", "DD-r²SCAN in our DFT code: both charges' relaxations, the points of both curves, and the searches for lower electronic states (144 atoms): 292 s on one H100.", "DD-r²SCAN relaxation of the perfect supercell, and band edges in the primitive cell, in our DFT code (144 atoms): 24 s on one H200.", "HISS in our DFT code: both charges' relaxations, the points of both curves, and the searches for lower electronic states (144 atoms): 386 s on one H100.", "HISS relaxation of the perfect supercell, and band edges in the primitive cell, in our DFT code (144 atoms): 34 s on one H200.", "r²SCAN in our DFT code: both charges' relaxations, the points of both curves, and the searches for lower electronic states (144 atoms): 1,455 s on 32 vCPUs (Intel Xeon 6975P-C).", "r²SCAN relaxation of the perfect supercell, and band edges in the primitive cell, in our DFT code (144 atoms): 17 s on 32 vCPUs (AMD EPYC)."]}